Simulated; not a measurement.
{"what": "The least recoil energy that knocks GaF off a surface, as in sputtering and in the ion step of plasma atomic layer etching", "surface": "bare amorphous InGaZnO₄, then modified (O replaced by 2 F: 4 in the cell, or 3.4 per nm²)", "kick": "It's given to the group GaF, led by its Ga, with ligands that it shared with its neighbours, along the outward normal. All its atoms get the same velocity, whereas a real collision usually hits one. Of a recoil of the Ga alone, only 79% would be the motion of the group as a whole, so its threshold could be quite different.", "series": "Other records change the material, its ending, the modifier, its coverage, the kicked atoms or the angle.", "method": "Born–Oppenheimer molecular dynamics in plane-wave PAW DFT, with r²SCAN in VASP, a cutoff of 400 eV and no dipole correction. It has Γ alone, Gaussian smearing of 0.08 eV, whose free energy it follows, and the PAW files F, Ga_d, H, In_d, O and Zn.", "search": "The kicked atoms are given one common velocity, and the rest start still, at 0 K. Velocity Verlet moves them on VASP's forces, with no thermostat and a time step that keeps each move under about 0.1 Å. As bonds stretch, the electrons are solved again from spin-polarised starts, and a lower state is taken. A trial near the threshold then goes back to about where that state became the lower. The energy that it still gains is added to the outward motion of the kicked atoms and their ligands. A trial ends once the leading atom has turned back, or has come clear, with whatever it carries, by 2.5 Å more than the covalent radii's sum and at least 4 Å, or by 0.8 Å less once it's over the whole slab and pulled by under 0.2 eV/Å. One that does neither in 1.6 ps or 700 steps, or that nears the slab's next image, counts as not leaving. One that is clear counts as leaving if it has energy to spare. That is its kinetic energy along the normal, less the binding that remains and the numerical drift of the total energy, of which a hot molecule, or one with atoms that weren't kicked, is charged only its rise's share. The binding comes from the slab and the fragment calculated apart, each neutral and as it stands. Kicks are tried until one that takes it off and one that doesn't lie within 6%. That assumes that a stronger kick never does less, which can fail where the atom runs into others or can take them with it. Where that seemed likely, a weaker kick was tried too.", "limits": "This is one site and one direction, and counts only the first flight. What leaves is taken to be neutral, and the electrons stay in their lowest state that was found. Their total spin is free to change, which a real flight may be too quick for, and would then cost more. There are no vibrations, which would spread the threshold, and no spin–orbit coupling, which would lower it for a heavy open-shell atom. It isn't the ion energy at which sputtering begins, since an ion passes on only part of its energy, and that has to be turned outwards.", "check_against_measurements": "Three thresholds in r²SCAN were checked against electron-beam damage. A threshold's largest part is the energy to free an atom, which was checked by 24 elements' cohesive energies, without zero-point or spin–orbit terms. In r²SCAN those are a mean of 0.36 eV (6%) off, and the differences between elements 0.51 eV (25%), of which 94% have the right sign. The three thresholds meet the marks that were set beforehand, and those differences miss theirs, of 20%. Neither check has a surface of this sort, so it's unchecked.", "slab": "Ga₁₂In₁₂Zn₁₂F₈H₆O₄₇, over 116 Å². The slab was cut from a glass that the learned potential PET-MAD-S 1.6 quenched from the melt, and that r²SCAN+rVV10 relaxed to zero stress. Its lower part is held, and carries three split water molecules. That potential placed the water, and annealed the slab, and r²SCAN+rVV10 then chose among several forms. Of the surface before its modification: This is one patch of 1.2 nm² of one glass, whose sites differ from each other and from other patches'. The modified layer is the lowest, in r²SCAN+rVV10 in our DFT code, of those that learned potentials proposed after 7,476 trial structures. A plasma leaves a layer that is less ordered, and often thicker. Its lattice is r²SCAN+rVV10's, from our DFT code. Its free atoms were relaxed in r²SCAN in VASP, to a largest force of 0.03 eV/Å.", "threshold_in_r²SCAN": {"eV": 14.5, "between_eV": [14.11, 14.89], "found": "where the spare energy vanishes, by interpolation", "the_Ga_leaves_just_above_it_as": "GaF₃", "note": "After a kick of 14.11 eV, GaF₃ comes clear, but too slowly along the normal to get away. It then still has 1.5 eV of sideways motion, and wasn't followed further, so it might bounce off, and a kick under this threshold remove it in the end."}, "the_kicked_atoms": {"about": "In r²SCAN, before the kick. Bonds are judged by distance, up to 1.25 times the covalent radii's sum, but none is counted between a compound's cations, and only one for an H on a non-metal. Bader's charges scatter by about 0.1 e between like atoms.", "kicked_mass_Da": 88.7, "depth_of_the_Ga_under_the_highest_atom_Å": 1.52, "bonds_to_the_rest_Å": {"Ga–O": [1.9, 1.92], "Ga–F": [1.9, 1.93], "F–Zn": [1.97]}, "bonds_within_the_group_Å": {"Ga–F": [1.88]}, "in_the_way": "Going straight, a kicked Ga would pass 1.41 Å from F 96. They're 1.93 Å apart at rest, and their covalent radii sum to 1.79. That atom is carried off too.", "Bader_charges_e": {"the_kicked_Ga": 2.03, "the_whole_group": 1.31, "mean_of_the_atoms_that_hold_it": {"F": -0.76, "O": -1.25, "Zn": 1.42}}, "the_slab's_gap_on_these_k_points_eV": 1.89}, "frozen_removal_energy": {"about": "The energy to take the kicked atoms far away with every atom frozen, theirs and the slab's, as single points on the r²SCAN structure. The slab and the free atoms are each neutral, and each the lowest that a few starting spins led to. The other methods start from r²SCAN's electronic states, and only rVV10 has long-range dispersion. Nothing relaxes, so it's more than a desorption energy.", "eV": {"r²SCAN": 9.86, "r²SCAN+rVV10": 10.16, "PBEsol": 9.4, "RPBE": 7.54, "HSE06": 9.89}, "the_methods": "agree that it costs energy", "spread_eV": 2.62, "spread_%_of_r²SCAN's": 26.5, "moments_in_r²SCAN_μB": {"free GaF": 0, "the slab that is left": 2.0}}, "trials_in_r²SCAN": [{"kick_eV": 14.11, "outcome": "GaF₃ comes clear, but would fall back", "after_fs": 224, "steps_calculated": 106, "highest_rise_of_the_group's_centre_Å": 3.81, "kinetic_energy_along_the_normal_eV": 0.08, "binding_that_remains_eV": 0.01, "spare_eV": -0.07, "drift_of_the_total_energy_%_of_the_kick": 2.5}, {"kick_eV": 14.89, "outcome": "GaF₃ leaves", "after_fs": 187, "steps_calculated": 95, "highest_rise_of_the_group's_centre_Å": 3.91, "kinetic_energy_along_the_normal_eV": 0.26, "binding_that_remains_eV": 0.05, "spare_eV": 0.06, "drift_of_the_total_energy_%_of_the_kick": 2.1}], "the_slowest_flight_that_left": {"about": "In r²SCAN, after the kick of 14.89 eV. The rise, the kinetic energy and the pull are along the normal, for the centre of mass of the kicked atoms with any ligands that hung on them, less any that have broken away. Their moment is that within the PAW spheres, which hold only part of it.", "columns": ["fs", "rise_Å", "kinetic_energy_eV", "the_cell's_potential_energy_eV", "pull_back_eV_per_Å", "moment_μB"], "rows": [[9.38, 0.52, 12.78, 1.92, 7.09, 0.0], [20.16, 1.05, 9.37, 3.59, 5.15, 0.0], [32.39, 1.56, 7.09, 5.48, 3.93, 0.0], [45.83, 2.05, 5.19, 6.98, 3.94, 0.0], [61.88, 2.53, 3.19, 7.0, 4.42, 0.0], [83.93, 3.0, 1.3, 7.6, 3.72, 0.0], [130.69, 3.51, 0.46, 8.08, -0.24, 0.0]], "hardest_pull_eV_per_Å": 7.26, "at_a_rise_of_Å": 0.61, "as_GaF₃_comes_clear": {"angle_from_the_normal_deg": 67, "kinetic_energy_of_its_sideways_motion_eV": 1.45, "kinetic_energy_of_its_rotation_and_vibration_eV": 2.43, "kinetic_energy_of_the_slab_eV": 1.55, "largest_move_of_an_atom_of_the_slab_Å": 0.89}}, "tests_of_the_method": {"The frozen removal energy in r²SCAN on a shifted 2×2 mesh": {"eV": 9.89, "difference_eV": 0.02, "difference_%": 0.3}}, "structure": {"about": "In Å, with atoms counted from 0.", "cell": [[10.829, 0.0, 0.0], [0.318, 10.751, 0.0], [0.0, 0.0, 25.2]], "symbols": ["O", "O", "Zn", "Zn", "O", "In", "In", "O", "O", "O", "Zn", "O", "O", "In", "Ga", "Ga", "O", "O", "O", "O", "O", "Zn", "O", "In", "In", "O", "O", "O", "O", "In", "O", "In", "Zn", "O", "Ga", "Zn", "In", "O", "Zn", "O", "O", "H", "H", "O", "H", "H", "O", "H", "H", "In", "O", "O", "O", "O", "Ga", "O", "O", "Zn", "O", "O", "Ga", "O", "O", "O", "Ga", "Ga", "In", "Zn", "Zn", "In", "In", "Ga", "O", "O", "Ga", "O", "O", "Zn", "O", "Zn", "O", "O", "O", "O", "Ga", "Ga", "Ga", "O", "F", "F", "O", "F", "F", "F", "F", "F", "F"], "positions": [[8.868, 9.608, 3.05], [4.489, 2.702, 5.114], [3.717, 7.121, 3.902], [6.086, 3.032, 4.03], [6.423, 4.947, 3.963], [3.377, 4.463, 5.578], [2.622, 1.39, 5.402], [1.716, 3.176, 5.243], [3.888, 10.652, 4.162], [0.259, 7.92, 5.051], [0.766, 6.134, 4.088], [2.601, 5.678, 4.016], [10.501, 5.272, 5.447], [7.698, 0.346, 4.124], [4.83, 9.322, 5.173], [9.493, 8.29, 4.071], [5.386, 7.717, 4.442], [3.435, 8.628, 6.243], [8.09, 4.944, 6.619], [6.345, 10.305, 5.376], [8.415, 7.617, 5.45], [1.709, 9.127, 5.236], [9.246, 10.39, 5.787], [6.727, 6.307, 5.645], [10.23, 7.105, 6.838], [7.258, 2.042, 5.269], [2.184, 5.177, 7.183], [3.678, 0.929, 7.12], [9.913, 2.411, 6.734], [0.573, 3.853, 6.89], [4.987, 5.459, 6.582], [7.68, 9.351, 6.783], [4.381, 7.154, 7.381], [0.994, 0.127, 5.881], [10.218, 0.599, 6.681], [8.079, 2.971, 6.749], [5.629, 1.426, 6.6], [6.286, 7.765, 7.385], [2.419, 8.978, 7.968], [6.467, 2.804, 7.964], [10.09, 6.826, 2.95], [9.985, 6.903, 2.0], [9.552, 5.044, 5.396], [6.706, 1.677, 2.732], [6.159, 1.301, 2.038], [6.772, 5.285, 3.134], [2.513, 8.651, 3.381], [1.832, 8.44, 2.737], [3.297, 10.146, 3.561], [2.289, 5.453, 9.293], [0.53, 8.506, 7.873], [3.258, 7.344, 8.908], [10.428, 5.501, 8.144], [7.437, 5.924, 9.46], [10.287, 9.36, 9.105], [8.72, 8.422, 8.474], [6.528, 0.09, 8.022], [5.416, 4.368, 8.206], [2.476, 10.347, 9.203], [1.476, 2.496, 8.391], [2.754, 1.207, 8.699], [9.965, 0.373, 8.536], [4.184, 4.451, 9.61], [8.95, 3.365, 9.304], [8.706, 4.988, 8.46], [7.059, 7.725, 9.096], [6.434, 1.295, 9.683], [4.06, 7.614, 10.767], [9.026, 0.195, 11.867], [2.093, 3.085, 11.933], [10.701, 2.076, 9.707], [5.013, 4.197, 11.303], [8.097, 7.824, 11.637], [1.38, 1.391, 11.086], [8.321, 3.289, 11.092], [7.539, 10.725, 11.116], [0.941, 4.306, 10.558], [-0.852, 8.186, 12.113], [9.489, 1.97, 11.498], [1.789, 10.209, 11.007], [6.52, 3.011, 10.94], [5.815, 8.397, 10.264], [8.855, 4.906, 11.826], [10.671, 9.604, 10.894], [7.476, 6.113, 11.449], [6.772, 9.163, 11.692], [10.73, 5.299, 11.796], [5.764, 5.786, 11.806], [-0.107, 6.656, 13.098], [13.618, 6.178, 11.294], [3.942, 3.382, 12.494], [4.277, 1.498, 9.79], [9.199, -1.037, 13.316], [-0.215, 6.786, 10.619], [5.756, 9.171, 13.127], [3.001, 8.943, 11.742], [0.583, 4.063, 13.106]], "held_atoms": [0, 1, 2, 3, 4, 5, 6, 7, 8, 9, 10, 11, 12, 13, 14, 15, 16, 17, 18, 19, 20, 21, 22, 23, 24, 25, 26, 27, 28, 29, 30, 31, 32, 33, 34, 35, 36, 37, 38, 39, 40, 41, 42, 43, 44, 45, 46, 47, 48], "kicked_atoms": [86, 88], "direction_of_the_kick": [0, 0, 1], "moves_of_over_0.2_Å_by_the_end_of_the_trial_at_14.89_eV": {"In 49": [0.22, -0.09, -0.05], "O 53": [0.07, -0.01, 0.21], "O 58": [0.24, -0.12, 0.14], "O 62": [0.2, 0.05, 0.08], "O 63": [-0.11, -0.09, 0.42], "Ga 64": [0.08, -0.04, 0.37], "In 66": [0.17, 0.13, 0.03], "In 69": [0.33, 0.03, -0.19], "In 70": [0.07, 0.28, 0.21], "Ga 71": [0.19, 0.01, 0.12], "O 72": [0.17, -0.02, 0.8], "O 73": [0.2, 0.02, -0.03], "Ga 74": [0.17, 0.06, 0.69], "O 76": [0.32, -0.17, -0.16], "Zn 77": [0.03, 0.13, 0.29], "O 78": [0.24, 0.05, 0.46], "O 80": [0.14, -0.08, 0.37], "O 81": [0.18, -0.08, 0.11], "O 82": [-0.18, 0.0, 0.58], "O 83": [0.08, -0.36, 0.11], "Ga 84": [-0.08, 0.05, 0.89], "Ga 86": [-1.45, -0.09, 4.14], "O 87": [-0.08, 0.11, 0.24], "F 88": [-2.94, -2.33, 3.08], "O 90": [0.21, -0.03, 0.11], "F 92": [0.38, 0.36, 0.26], "F 93": [-1.64, 0.16, 5.41], "F 96": [-1.33, 0.06, 2.14]}}, "run_times": ["r²SCAN relaxation in VASP (97 atoms): 2,019 s on 16 vCPUs (AMD EPYC).", "single point in VASP (r²SCAN), 6 runs (93 to 97 atoms): 207 to 1,702 s each on 16 vCPUs (AMD EPYC, Intel Xeon).", "single points of a free atom or molecule in VASP, in several spin states (r²SCAN), 3 runs (2 to 4 atoms): 60 to 135 s each on 16 vCPUs (AMD EPYC).", "a leg of a r²SCAN trajectory in VASP, 6 runs (97 atoms): 3,758 to 5,065 s each on 16 vCPUs (AMD EPYC, Intel Xeon).", "single points in VASP (r²SCAN, r²SCAN+rVV10, PBEsol, RPBE), 2 runs (95 to 97 atoms): 294 to 1,731 s each on 16 vCPUs (AMD EPYC).", "single points of a free atom or molecule in VASP, in several spin states (r²SCAN, r²SCAN+rVV10, PBEsol, RPBE) (2 atoms): 101 s on 16 vCPUs (AMD EPYC).", "r²SCAN single point in VASP, with Bader's charges by critic2 (97 atoms): 267 s on 16 vCPUs (Intel Xeon).", "single points in VASP (r²SCAN, HSE06), 2 runs (95 to 97 atoms): 1,096 to 2,599 s each on 16 vCPUs (AMD EPYC, Intel Xeon).", "single points of a free atom or molecule in VASP, in several spin states (r²SCAN, HSE06) (2 atoms): 107 s on 16 vCPUs (AMD EPYC)."]}